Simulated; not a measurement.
{"formula": "As2SeS2", "space_group": "R-3m", "property": "orbital make-up of the electronic states", "method": {"name": "r²SCAN+rVV10, with Löwdin's projections of the states", "program": "our DFT code", "known_error": "In our tests on 61 crystals, our DFT code and VASP agreed within 0.05 eV on a centre and 1 point on a share nine times in ten, but another choice of orbitals often changes a share by 10 to 60% of itself, and typically moves a centre by 0.1 eV, or by 0.3 for an early metal's d and 0.7 for a metal's p."}, "notes": ["Our DFT code projects the states on free atoms' orbitals, made orthogonal by Löwdin's method, and our own script averages over energy, so counts and shares are approximate.", "A shell's centre is the mean energy of the middle 80% of its filled states, over all its element's atoms, and its marks are the means around their 10% and 90% points. Its count includes its share of the bonds, so a formally empty shell has one too.", "Energies are from the valence-band top, and states are counted down to −17 eV. A shell may have gaps between its marks, so its centre is a mean and needn't be a level. Weight in a distant band can pull a mark far out, and the centre too.", "The shares of the highest filled and the lowest empty state are means over any states that are degenerate with them. Those within 0.3 eV can differ, since a flatter band nearby can outweigh that state.", "The rest of the states lies in shells that aren't named, such as most elements' outer s, or in no orbital, as between the atoms.", "These states are calculated without spin–orbit coupling, which would split Se 4p."], "caution": "The crystal's structure or ground state is in some doubt; see the notes after the results.", "values": {"filled_shells": {"As 4s": {"electrons_per_atom": 1.9, "centre_eV": -10.3, "lower_mark_eV": -14.9, "upper_mark_eV": -1.4}, "As 4p": {"electrons_per_atom": 2.6, "centre_eV": null, "lower_mark_eV": null, "upper_mark_eV": -2.5}, "Se 4p": {"electrons_per_atom": 4.4, "centre_eV": -2.92, "lower_mark_eV": -7.4, "upper_mark_eV": -0.7}, "S 3p": {"electrons_per_atom": 4.3, "centre_eV": -3.22, "lower_mark_eV": -6.9, "upper_mark_eV": -0.7}}, "shares_within_0.3_eV_of_the_valence_band_top_percent": {"S 3p": 56, "Se 4p": 21, "As 4s": 17, "As 4p": 3, "the rest": 3}, "shares_within_0.3_eV_of_the_conduction_band_bottom_percent": {"As 4p": 67, "S 3p": 16, "Se 4p": 1, "As 4s": 1, "the rest": 15}, "shares_of_the_highest_filled_state_percent": {"S 3p": 59, "Se 4p": 20, "As 4s": 18, "the rest": 2}, "shares_of_the_lowest_empty_state_percent": {"As 4p": 69, "S 3p": 1, "As 4s": 1, "the rest": 29}}, "structure": {"cell": {"a": 3.665, "c": 27.463}, "sites": [["As", "6c", 0, 0, 0.3988], ["Se", "3a", 0, 0, 0], ["S", "6c", 0, 0, 0.2194]], "relaxed_in": "r²SCAN+rVV10", "starting_structure": "a calculated one from the Alexandria database"}, "ground_state": {"method": "r²SCAN+rVV10", "program": "our DFT code", "energy_above_hull_meV_per_atom": 119, "magnetic_order": "none"}, "notes_on_the_results": {"notes": ["Part of As 4p lies far down, among the s bands, which pull its lower mark down to −12.5 eV, and can pull its centre too, which comes out at −5.13 eV, so neither is given as a value.", "The remaining notes are on the crystal's structure and ground state.", "The crystal lies 119 meV per atom above another structure of this formula, one from our own calculations in space group P2_1/c.", "At its size, the gap in r²SCAN+rVV10 is typically 20 to 40% too narrow, by our tests, and can be under half the real one."]}, "run_times": {"this_property": ["Our DFT code, r²SCAN+rVV10 single point with density of states (5 atoms, 9×9×9 k-mesh, 18×18×18 k-mesh for the density of states): 15 s on 16 vCPUs (AMD EPYC)."]}}